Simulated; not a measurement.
{"formula": "VO2", "space_group": "C2/m", "property": "quasiparticle band gap", "method": {"name": "G₀W₀ from r²SCAN, without phonons or spin–orbit coupling", "program": "VASP 6.6.1", "known_error": "In our tests on 16 magnetic insulators of 3d metals, G₀W₀ from r²SCAN missed the measured gap, mostly an optical one, by 0.35 eV on average and by 1.1 at worst, and was usually too narrow, but in one more, which r²SCAN leaves nearly without a gap, it was 2.3 eV too narrow."}, "notes": ["The remaining notes are on the crystal's structure and ground state.", "A real form can lie above another if it is made at high pressure or temperature. DFT can also misrank two forms, as r²SCAN puts rutile above anatase, and hcp Co above bcc.", "r²SCAN+U can choose the wrong magnetic order, or give one to a crystal that really has none.", "A U can give moments to a compound with one d electron that really has none, as it does the metal SrVO₃, and VO₂, whose ions really pair."], "caution": "The crystal's structure or ground state is in some doubt; see the notes after the results.", "values": {"band_gap_eV": null}, "structure": {"cell": {"a": 8.878, "b": 5.993, "c": 4.458, "beta": 90.48}, "sites": [["V", "4g", 0, 0.2396, 0], ["V", "4i", 0.2582, 0, 0.4866], ["O", "4i", 0.0972, 0, 0.7979], ["O", "4i", 0.3956, 0, 0.1997], ["O", "8j", 0.149, 0.2561, 0.2984]], "relaxed_in": "r²SCAN+U (U = 1 eV on V)", "starting_structure": "a calculated one from the Materials Project"}, "measured": ["The measured band gap is 0.6 ± 0.1 eV, in a phase that strain holds, at an unstated temperature, by infrared spectroscopy and ellipsometry, on a twinned crystal, taken here to be of the form with space group C2/m (Huffman et al., arXiv:1608.08227, 2016).", "A measured gap includes the effects of vibrations and of spin–orbit coupling, which usually narrow it, and an optical one is lower again by the exciton's binding. Where the gap is indirect, a value that isn't said to be direct or indirect may be the lowest direct gap."], "ground_state": {"method": "r²SCAN+U", "program": "our DFT code", "energy_above_hull_meV_per_atom": 9, "band_gap_eV": 0.45, "magnetic_order": "ferromagnetic", "kind_of_order_is_decided_in_this_method": false}, "notes_on_the_results": {"notes": ["G₀W₀ gives no result, since VASP's run in r²SCAN ended with no gap, and so would screen the crystal as a metal.", "The remaining notes are on the crystal's structure and ground state.", "The crystal lies 9 meV per atom above another structure of this formula, one from our own calculations in space group P2_1/c.", "The magnetic order is undecided, since the lowest states are too close to rank with confidence.", "The gap depends on the order: in r²SCAN+U and on the same k-points, another state, with opposed spins and no net moment, has a gap that is 0.49 eV wider."]}, "run_times": {"this_property": ["VASP, ground state for G₀W₀, unfinished (12 atoms, 2×2×2 k-mesh): 76 s on 16 vCPUs (Intel Xeon)."]}}